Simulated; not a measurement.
{"formula": "Fe2Rh", "space_group": "I4/mmm", "property": "optical response and colour of a metal", "method": {"name": "r²SCAN", "program": "dft", "known_error": "In our tests on 21 metals, its reflectance near 633 nm missed the measured one by 4 percentage points in the median, but by 19 to 28 in copper, TiN and AuAl₂, and in an earlier test by 38 in VN."}, "notes": ["The spectrum is that of independent particles, without local fields or spin–orbit coupling. The free electrons' damping isn't calculated, but taken as 0.1 eV. The transitions between bands are smeared by 0.1 eV, and their lifetimes, which would smooth peaks and dips, are left out.", "A reflectance is a flat surface's at normal incidence, and the colour is that of its mirror reflection in daylight. They and ε are means over polarisations. The film is free-standing and has that mean ε, and the sunlight is AM1.5G. The sphere is far smaller than the wavelength, and a value for a range is a mean over photon energy. The dip is the lowest clear local minimum from 390 to 750 nm, and its place is only rough.", "These are the figures of the magnetic order that is given, and can change much with that order. The plasma energy and colour can be far off if the moments are false.", "The lowest plasmon is taken as the first energy at which ε₁ rises through zero with an ε₂ under 2, or under 5 if that zero is sharp. The strongest peak of energy loss can lie far higher. Over 8 eV ε₁ often grazes zero, so the plasmon can be many eV wide, and another zero could have counted. Its energy hasn't been tested against measurement.", "The remaining notes are on the crystal's structure and ground state.", "r²SCAN puts the magnetic metals Cr, Fe and Co too low in energy beside many of their compounds, so one that has been made can seem unstable, most of all where that element is among its competing phases.", "r²SCAN can give a metal moments that are too large, or that the real one lacks, and can choose the wrong order."], "caution": "The crystal's structure or ground state is in some doubt; see the notes after the results.", "values": {"unscreened_plasma_energy_of_free_electrons_eV": 6.08, "polarisation_of_plasmon_and_onset": "none, as they are those of the mean ε", "lowest_plasmon_eV": 8.74, "interband_onset_eV": null, "reflectance_percent": {"450 nm": 56, "550 nm": 56, "633 nm": 57, "650 nm": 57}, "permittivity_at_633_nm": {"ε1": 0.34, "ε2": 24}, "dip_in_reflectance": {"wavelength_nm": 410, "reflectance_percent": 55}, "interband_ε2": {"0.5 eV": 14, "0.75 eV": 16, "1 eV": 26, "1.25 eV": 27, "1.5 eV": 26, "2 eV": 24, "3 eV": 19, "5 eV": 6.9}, "colour_CIELAB": {"L*": 80, "a*": 0, "b*": 0, "C*": 0}, "sunlight_absorbed_by_an_opaque_piece_percent": 39, "daylight_through_a_10_nm_film_percent": 19, "width_of_hyperbolic_range_eV": 0.0, "absorption_of_a_small_sphere_in_water_um2_per_um3": {"400 to 700 nm": 12, "700 to 1350 nm": 5.1}, "mean_interband_ε2_from_800_to_2500_nm": 22}, "structure": {"cell": {"a": 2.925, "c": 9.016}, "sites": [["Fe", "4e", 0, 0, 0.3296], ["Rh", "2a", 0, 0, 0]], "relaxed_in": "r²SCAN", "starting_structure": "a calculated one from the Open Quantum Materials Database"}, "ground_state": {"method": "r²SCAN", "program": "dft", "energy_above_hull_meV_per_atom": 3, "magnetic_order": "ferromagnetic"}, "notes_on_the_results": {"notes": ["The mean ε₁ first rises through zero at 1.42 eV, but with an ε₂ of 28 that is too damped to count as a plasmon. The lowest zero that is sharp, or has little loss, is the plasmon at 8.74 eV.", "Up to 8 eV, the mean ε₂ of the transitions between bands has local peaks of 27 at 1.3 eV and 3.7 at 7.6 eV. It is already over 1 at 0.3 eV, the lowest energy that is looked at, so no onset is given. A clear window, in which it stays under 1 just above the plasmon, is looked for only where the plasmon lies under 5 eV.", "The absorption of a small sphere of it in water has no strong, clear peak between 0.5 and 5 eV, but rises to 75 μm² per μm³ by 5 eV. The sphere's plasmon needs ε₁ near −3.5 and a small ε₂.", "From 2.26 eV to 2.69 eV, ε₁ is negative for one polarisation and positive for another, and that is the widest of several such stretches. But to count as hyperbolic it has to be larger in size than ε₂ in both, and no such range is 0.05 eV wide. Within that stretch it comes nearest at 2.53 eV, where ε is −2.9 + 23i across c and 2.7 + 21i along c.", "The remaining notes are on the crystal's structure and ground state.", "The ground state leaves out spin–orbit coupling, which is strong on Rh, and can change or remove the moments, and with them the order and any gap."]}, "run_times": {"this_property": ["r²SCAN single point with independent-particle optics (3 atoms, 6,561 k-points, 57 bands, k·p interpolation between the k-points, spin-polarised): 2.1 min on 4 vCPUs (AMD EPYC)."]}}